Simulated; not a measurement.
{"series": "insertion in a surface bond, as the reaction changes (crystal: Si; face: (001)-2×1; cover of the other sites: H; at a surface Si atom)", "what_changes": "the reaction", "about": "These values are gathered from the members' own records, and the series may have further members that aren't given here. A pair of members is compared in the methods that have both. The methods disagree on it if two put it in opposite orders, each by more than any stated margin, and it's otherwise too close to tell if one is within that margin. Signs are counted likewise. A percentage is null where the mean size is within the margin. Agreement between methods doesn't show that they're right.", "quantities": [{"quantity": "the barrier from the lowest earlier minimum on the surface to the saddle, in eV", "methods_and_checks": ["Plane-wave PAW DFT on slabs in VASP 6.6.1, with no zero-point terms. A learned potential proposed the structures, r²SCAN+rVV10 converged them, and any other method is a single point on those. This sort of step hasn't been checked against measurements. Where 17 of our saddles' energies from the gas were set against experiments, mostly for small molecules on silicon and metals, r²SCAN+rVV10 was off by 0.38 eV on average (70% of their mean size), and too low in 16. On the same structures the error was 0.30 eV (55%) in rev-vdW-DF2, 0.28 eV (51%) in RPBE. These checks, and any counts of repeated searches, are from calculations in our DFT code, another code. On our DFT code's structures for 81 cases, VASP's barriers and energies differed from that code's by a mean 0.016 eV in r²SCAN+rVV10 (1.4% of their mean size), by 0.009 eV or less in HSE06-D3(BJ) and RPBE (under 1%), and by 0.031 eV in rev-vdW-DF2 (3%). In the 38 quickest of 64 cases that were repeated whole, r²SCAN+rVV10's values differed by a median 0.013 eV (1%). But three of those searches ended with another path or site, and had values up to fourfold, or 1.5 eV, apart. RPBE has no dispersion term, so can put a state that dispersion binds, as it does a large adsorbed molecule, far too high. The methods' agreement is therefore also counted without it. A value “on a cluster” is a hybrid's on the slab, corrected to the named method on a cluster that is cut from it, and so isn't independent of that hybrid's."], "members": [{"member": "GaCH₃(g) + H* → GaH(CH₃)*", "r²SCAN+rVV10": 0.74, "HSE06-D3(BJ)": 0.9, "rev-vdW-DF2": 0.79, "RPBE": 0.8, "ωB97M-V on a cluster": 0.93}, {"member": "GeCl₂(g) + H* → GeHCl₂*", "r²SCAN+rVV10": 1.14, "CCSD(T) on a cluster": 1.21, "HSE06-D3(BJ)": 1.17, "rev-vdW-DF2": 1.19, "RPBE": 1.05, "ωB97M-V on a cluster": 1.31}, {"member": "SnCl₂(g) + H* → SnHCl₂*", "r²SCAN+rVV10": 1.49, "CCSD(T) on a cluster": 1.6, "HSE06-D3(BJ)": 1.51, "rev-vdW-DF2": 1.49, "RPBE": 1.38, "ωB97M-V on a cluster": 1.64}], "agreement": {"margin": 0.03, "all methods but RPBE and ωB97M-V on a cluster and CCSD(T) on a cluster": {"on_each_member's_sign": {"agree": 3, "disagree": 0}, "on_each_pair's_order": {"agree": 3, "disagree": 0}}, "all methods": {"on_each_member's_sign": {"agree": 3, "disagree": 0}, "on_each_pair's_order": {"agree": 3, "disagree": 0}}, "HSE06-D3(BJ) against r²SCAN+rVV10": {"on_each_member's_sign": {"agree": 3, "disagree": 0}, "on_each_pair's_order": {"agree": 3, "disagree": 0}, "mean_difference": 0.07, "mean_absolute_difference_as_percent_of_the_mean_size": 6.2, "mean_absolute_difference_in_changes_between_members_as_percent_of_their_mean_size": 18.7}, "rev-vdW-DF2 against r²SCAN+rVV10": {"on_each_member's_sign": {"agree": 3, "disagree": 0}, "on_each_pair's_order": {"agree": 3, "disagree": 0}, "mean_difference": 0.0333, "mean_absolute_difference_as_percent_of_the_mean_size": 3.0, "mean_absolute_difference_in_changes_between_members_as_percent_of_their_mean_size": 6.7}, "RPBE against r²SCAN+rVV10": {"on_each_member's_sign": {"agree": 3, "disagree": 0}, "on_each_pair's_order": {"agree": 3, "disagree": 0}, "mean_difference": -0.0467, "mean_absolute_difference_as_percent_of_the_mean_size": 7.7, "mean_absolute_difference_in_changes_between_members_as_percent_of_their_mean_size": 22.7}, "ωB97M-V on a cluster against r²SCAN+rVV10": {"on_each_member's_sign": {"agree": 3, "disagree": 0}, "on_each_pair's_order": {"agree": 3, "disagree": 0}, "mean_difference": 0.17, "mean_absolute_difference_as_percent_of_the_mean_size": 15.1, "mean_absolute_difference_in_changes_between_members_as_percent_of_their_mean_size": 5.3}, "CCSD(T) on a cluster against r²SCAN+rVV10": {"on_each_member's_sign": {"agree": 2, "disagree": 0}, "on_each_pair's_order": {"agree": 1, "disagree": 0}, "mean_difference": 0.09, "mean_absolute_difference_as_percent_of_the_mean_size": 6.8, "mean_absolute_difference_in_changes_between_members_as_percent_of_their_mean_size": 11.4}}}, {"quantity": "the largest rise on the whole way from the reactants to the products, any desorption included, in eV", "methods_and_checks": ["Plane-wave PAW DFT on slabs in VASP 6.6.1, with no zero-point terms. A learned potential proposed the structures, r²SCAN+rVV10 converged them, and any other method is a single point on those. This sort of step hasn't been checked against measurements. Where 17 of our saddles' energies from the gas were set against experiments, mostly for small molecules on silicon and metals, r²SCAN+rVV10 was off by 0.38 eV on average (70% of their mean size), and too low in 16. On the same structures the error was 0.30 eV (55%) in rev-vdW-DF2, 0.28 eV (51%) in RPBE. These checks, and any counts of repeated searches, are from calculations in our DFT code, another code. On our DFT code's structures for 81 cases, VASP's barriers and energies differed from that code's by a mean 0.016 eV in r²SCAN+rVV10 (1.4% of their mean size), by 0.009 eV or less in HSE06-D3(BJ) and RPBE (under 1%), and by 0.031 eV in rev-vdW-DF2 (3%). In the 38 quickest of 64 cases that were repeated whole, r²SCAN+rVV10's values differed by a median 0.013 eV (1%). But three of those searches ended with another path or site, and had values up to fourfold, or 1.5 eV, apart. RPBE has no dispersion term, so can put a state that dispersion binds, as it does a large adsorbed molecule, far too high. The methods' agreement is therefore also counted without it. A value “on a cluster” is a hybrid's on the slab, corrected to the named method on a cluster that is cut from it, and so isn't independent of that hybrid's."], "members": [{"member": "GaCH₃(g) + H* → GaH(CH₃)*", "r²SCAN+rVV10": 0.74, "HSE06-D3(BJ)": 0.9, "rev-vdW-DF2": 0.79, "RPBE": 0.8, "ωB97M-V on a cluster": 0.93}, {"member": "GeCl₂(g) + H* → GeHCl₂*", "r²SCAN+rVV10": 1.14, "CCSD(T) on a cluster": 1.21, "HSE06-D3(BJ)": 1.17, "rev-vdW-DF2": 1.19, "RPBE": 1.37, "ωB97M-V on a cluster": 1.31}, {"member": "SnCl₂(g) + H* → SnHCl₂*", "r²SCAN+rVV10": 1.49, "CCSD(T) on a cluster": 1.6, "HSE06-D3(BJ)": 1.51, "rev-vdW-DF2": 1.49, "RPBE": 1.7, "ωB97M-V on a cluster": 1.64}], "agreement": {"margin": 0.03, "all methods but RPBE and ωB97M-V on a cluster and CCSD(T) on a cluster": {"on_each_member's_sign": {"agree": 3, "disagree": 0}, "on_each_pair's_order": {"agree": 3, "disagree": 0}}, "all methods": {"on_each_member's_sign": {"agree": 3, "disagree": 0}, "on_each_pair's_order": {"agree": 3, "disagree": 0}}, "HSE06-D3(BJ) against r²SCAN+rVV10": {"on_each_member's_sign": {"agree": 3, "disagree": 0}, "on_each_pair's_order": {"agree": 3, "disagree": 0}, "mean_difference": 0.07, "mean_absolute_difference_as_percent_of_the_mean_size": 6.2, "mean_absolute_difference_in_changes_between_members_as_percent_of_their_mean_size": 18.7}, "rev-vdW-DF2 against r²SCAN+rVV10": {"on_each_member's_sign": {"agree": 3, "disagree": 0}, "on_each_pair's_order": {"agree": 3, "disagree": 0}, "mean_difference": 0.0333, "mean_absolute_difference_as_percent_of_the_mean_size": 3.0, "mean_absolute_difference_in_changes_between_members_as_percent_of_their_mean_size": 6.7}, "RPBE against r²SCAN+rVV10": {"on_each_member's_sign": {"agree": 3, "disagree": 0}, "on_each_pair's_order": {"agree": 3, "disagree": 0}, "mean_difference": 0.167, "mean_absolute_difference_as_percent_of_the_mean_size": 14.8, "mean_absolute_difference_in_changes_between_members_as_percent_of_their_mean_size": 22.7}, "ωB97M-V on a cluster against r²SCAN+rVV10": {"on_each_member's_sign": {"agree": 3, "disagree": 0}, "on_each_pair's_order": {"agree": 3, "disagree": 0}, "mean_difference": 0.17, "mean_absolute_difference_as_percent_of_the_mean_size": 15.1, "mean_absolute_difference_in_changes_between_members_as_percent_of_their_mean_size": 5.3}, "CCSD(T) on a cluster against r²SCAN+rVV10": {"on_each_member's_sign": {"agree": 2, "disagree": 0}, "on_each_pair's_order": {"agree": 1, "disagree": 0}, "mean_difference": 0.09, "mean_absolute_difference_as_percent_of_the_mean_size": 6.8, "mean_absolute_difference_in_changes_between_members_as_percent_of_their_mean_size": 11.4}}}, {"quantity": "the saddle's energy from the gas, in eV", "methods_and_checks": ["Plane-wave PAW DFT on slabs in VASP 6.6.1, with no zero-point terms. A learned potential proposed the structures, r²SCAN+rVV10 converged them, and any other method is a single point on those. This sort of step hasn't been checked against measurements. Where 17 of our saddles' energies from the gas were set against experiments, mostly for small molecules on silicon and metals, r²SCAN+rVV10 was off by 0.38 eV on average (70% of their mean size), and too low in 16. On the same structures the error was 0.30 eV (55%) in rev-vdW-DF2, 0.28 eV (51%) in RPBE. These checks, and any counts of repeated searches, are from calculations in our DFT code, another code. On our DFT code's structures for 81 cases, VASP's barriers and energies differed from that code's by a mean 0.016 eV in r²SCAN+rVV10 (1.4% of their mean size), by 0.009 eV or less in HSE06-D3(BJ) and RPBE (under 1%), and by 0.031 eV in rev-vdW-DF2 (3%). In the 38 quickest of 64 cases that were repeated whole, r²SCAN+rVV10's values differed by a median 0.013 eV (1%). But three of those searches ended with another path or site, and had values up to fourfold, or 1.5 eV, apart. RPBE has no dispersion term, so can put a state that dispersion binds, as it does a large adsorbed molecule, far too high. The methods' agreement is therefore also counted without it. A value “on a cluster” is a hybrid's on the slab, corrected to the named method on a cluster that is cut from it, and so isn't independent of that hybrid's."], "members": [{"member": "GaCH₃(g) + H* → GaH(CH₃)*", "r²SCAN+rVV10": 0.06, "HSE06-D3(BJ)": 0.09, "rev-vdW-DF2": 0.18, "RPBE": 0.76, "ωB97M-V on a cluster": 0.44}, {"member": "GeCl₂(g) + H* → GeHCl₂*", "r²SCAN+rVV10": 0.54, "CCSD(T) on a cluster": 0.63, "HSE06-D3(BJ)": 0.43, "rev-vdW-DF2": 0.62, "RPBE": 1.37, "ωB97M-V on a cluster": 0.71}, {"member": "SnCl₂(g) + H* → SnHCl₂*", "r²SCAN+rVV10": 0.86, "CCSD(T) on a cluster": 0.92, "HSE06-D3(BJ)": 0.72, "rev-vdW-DF2": 0.89, "RPBE": 1.7, "ωB97M-V on a cluster": 0.94}], "agreement": {"margin": 0.03, "all methods but RPBE and ωB97M-V on a cluster and CCSD(T) on a cluster": {"on_each_member's_sign": {"agree": 3, "disagree": 0}, "on_each_pair's_order": {"agree": 3, "disagree": 0}}, "all methods": {"on_each_member's_sign": {"agree": 3, "disagree": 0}, "on_each_pair's_order": {"agree": 3, "disagree": 0}}, "HSE06-D3(BJ) against r²SCAN+rVV10": {"on_each_member's_sign": {"agree": 3, "disagree": 0}, "on_each_pair's_order": {"agree": 3, "disagree": 0}, "mean_difference": -0.0733, "mean_absolute_difference_as_percent_of_the_mean_size": 19.2, "mean_absolute_difference_in_changes_between_members_as_percent_of_their_mean_size": 21.2}, "rev-vdW-DF2 against r²SCAN+rVV10": {"on_each_member's_sign": {"agree": 3, "disagree": 0}, "on_each_pair's_order": {"agree": 3, "disagree": 0}, "mean_difference": 0.0767, "mean_absolute_difference_as_percent_of_the_mean_size": 15.8, "mean_absolute_difference_in_changes_between_members_as_percent_of_their_mean_size": 11.2}, "RPBE against r²SCAN+rVV10": {"on_each_member's_sign": {"agree": 3, "disagree": 0}, "on_each_pair's_order": {"agree": 3, "disagree": 0}, "mean_difference": 0.79, "mean_absolute_difference_as_percent_of_the_mean_size": 162.3, "mean_absolute_difference_in_changes_between_members_as_percent_of_their_mean_size": 17.5}, "ωB97M-V on a cluster against r²SCAN+rVV10": {"on_each_member's_sign": {"agree": 3, "disagree": 0}, "on_each_pair's_order": {"agree": 3, "disagree": 0}, "mean_difference": 0.21, "mean_absolute_difference_as_percent_of_the_mean_size": 43.2, "mean_absolute_difference_in_changes_between_members_as_percent_of_their_mean_size": 37.5}, "CCSD(T) on a cluster against r²SCAN+rVV10": {"on_each_member's_sign": {"agree": 2, "disagree": 0}, "on_each_pair's_order": {"agree": 1, "disagree": 0}, "mean_difference": 0.075, "mean_absolute_difference_as_percent_of_the_mean_size": 10.7, "mean_absolute_difference_in_changes_between_members_as_percent_of_their_mean_size": 9.4}}}, {"quantity": "the adsorption energy, in eV", "methods_and_checks": ["Plane-wave PAW DFT on slabs in VASP 6.6.1, with no zero-point terms. A learned potential proposed the structures, r²SCAN+rVV10 converged them, and any other method is a single point on those. This sort of step hasn't been checked against measurements. Where 17 of our saddles' energies from the gas were set against experiments, mostly for small molecules on silicon and metals, r²SCAN+rVV10 was off by 0.38 eV on average (70% of their mean size), and too low in 16. On the same structures the error was 0.30 eV (55%) in rev-vdW-DF2, 0.28 eV (51%) in RPBE. These checks, and any counts of repeated searches, are from calculations in our DFT code, another code. On our DFT code's structures for 81 cases, VASP's barriers and energies differed from that code's by a mean 0.016 eV in r²SCAN+rVV10 (1.4% of their mean size), by 0.009 eV or less in HSE06-D3(BJ) and RPBE (under 1%), and by 0.031 eV in rev-vdW-DF2 (3%). In the 38 quickest of 64 cases that were repeated whole, r²SCAN+rVV10's values differed by a median 0.013 eV (1%). But three of those searches ended with another path or site, and had values up to fourfold, or 1.5 eV, apart. RPBE has no dispersion term, so can put a state that dispersion binds, as it does a large adsorbed molecule, far too high. The methods' agreement is therefore also counted without it. A value “on a cluster” is a hybrid's on the slab, corrected to the named method on a cluster that is cut from it, and so isn't independent of that hybrid's."], "members": [{"member": "GaCH₃(g) + H* → GaH(CH₃)*", "r²SCAN+rVV10": -0.68, "HSE06-D3(BJ)": -0.81, "rev-vdW-DF2": -0.6, "RPBE": -0.04, "ωB97M-V on a cluster": -0.48}, {"member": "GeCl₂(g) + H* → GeHCl₂*", "r²SCAN+rVV10": -0.6, "CCSD(T) on a cluster": -0.59, "HSE06-D3(BJ)": -0.74, "rev-vdW-DF2": -0.57, "RPBE": 0.32, "ωB97M-V on a cluster": -0.6}, {"member": "SnCl₂(g) + H* → SnHCl₂*", "r²SCAN+rVV10": -0.63, "CCSD(T) on a cluster": -0.68, "HSE06-D3(BJ)": -0.79, "rev-vdW-DF2": -0.6, "RPBE": 0.32, "ωB97M-V on a cluster": -0.69}], "agreement": {"margin": 0.03, "all methods but RPBE and ωB97M-V on a cluster and CCSD(T) on a cluster": {"on_each_member's_sign": {"agree": 3, "disagree": 0}, "on_each_pair's_order": {"agree": 0, "disagree": 0, "too_close_to_tell": 3}}, "all methods": {"on_each_member's_sign": {"agree": 1, "disagree": 2}, "on_each_pair's_order": {"agree": 0, "disagree": 2, "too_close_to_tell": 1}}, "HSE06-D3(BJ) against r²SCAN+rVV10": {"on_each_member's_sign": {"agree": 3, "disagree": 0}, "on_each_pair's_order": {"agree": 1, "disagree": 0, "too_close_to_tell": 2}, "mean_difference": -0.143, "mean_absolute_difference_as_percent_of_the_mean_size": 22.5, "mean_absolute_difference_in_changes_between_members_as_percent_of_their_mean_size": 37.5}, "rev-vdW-DF2 against r²SCAN+rVV10": {"on_each_member's_sign": {"agree": 3, "disagree": 0}, "on_each_pair's_order": {"agree": 0, "disagree": 0, "too_close_to_tell": 3}, "mean_difference": 0.0467, "mean_absolute_difference_as_percent_of_the_mean_size": 7.3, "mean_absolute_difference_in_changes_between_members_as_percent_of_their_mean_size": 62.5}, "RPBE against r²SCAN+rVV10": {"on_each_member's_sign": {"agree": 1, "disagree": 2}, "on_each_pair's_order": {"agree": 2, "disagree": 0, "too_close_to_tell": 1}, "mean_difference": 0.837, "mean_absolute_difference_as_percent_of_the_mean_size": 131.4, "mean_absolute_difference_in_changes_between_members_as_percent_of_their_mean_size": 387.5}, "ωB97M-V on a cluster against r²SCAN+rVV10": {"on_each_member's_sign": {"agree": 3, "disagree": 0}, "on_each_pair's_order": {"agree": 0, "disagree": 2, "too_close_to_tell": 1}, "mean_difference": 0.0467, "mean_absolute_difference_as_percent_of_the_mean_size": 13.6, "mean_absolute_difference_in_changes_between_members_as_percent_of_their_mean_size": 325.0}, "CCSD(T) on a cluster against r²SCAN+rVV10": {"on_each_member's_sign": {"agree": 2, "disagree": 0}, "on_each_pair's_order": {"agree": 0, "disagree": 0, "too_close_to_tell": 1}, "mean_difference": -0.02, "mean_absolute_difference_as_percent_of_the_mean_size": 4.9, "mean_absolute_difference_in_changes_between_members_as_percent_of_their_mean_size": 200.0}}}, {"quantity": "the reaction energy, in eV", "methods_and_checks": ["Plane-wave PAW DFT on slabs in VASP 6.6.1, with no zero-point terms. A learned potential proposed the structures, r²SCAN+rVV10 converged them, and any other method is a single point on those. This sort of step hasn't been checked against measurements. Where 17 of our saddles' energies from the gas were set against experiments, mostly for small molecules on silicon and metals, r²SCAN+rVV10 was off by 0.38 eV on average (70% of their mean size), and too low in 16. On the same structures the error was 0.30 eV (55%) in rev-vdW-DF2, 0.28 eV (51%) in RPBE. These checks, and any counts of repeated searches, are from calculations in our DFT code, another code. On our DFT code's structures for 81 cases, VASP's barriers and energies differed from that code's by a mean 0.016 eV in r²SCAN+rVV10 (1.4% of their mean size), by 0.009 eV or less in HSE06-D3(BJ) and RPBE (under 1%), and by 0.031 eV in rev-vdW-DF2 (3%). In the 38 quickest of 64 cases that were repeated whole, r²SCAN+rVV10's values differed by a median 0.013 eV (1%). But three of those searches ended with another path or site, and had values up to fourfold, or 1.5 eV, apart. RPBE has no dispersion term, so can put a state that dispersion binds, as it does a large adsorbed molecule, far too high. The methods' agreement is therefore also counted without it. A value “on a cluster” is a hybrid's on the slab, corrected to the named method on a cluster that is cut from it, and so isn't independent of that hybrid's."], "members": [{"member": "GaCH₃(g) + H* → GaH(CH₃)*", "r²SCAN+rVV10": -1.32, "HSE06-D3(BJ)": -1.35, "rev-vdW-DF2": -1.08, "RPBE": -0.7, "ωB97M-V on a cluster": -1.09}, {"member": "GeCl₂(g) + H* → GeHCl₂*", "r²SCAN+rVV10": -1.02, "CCSD(T) on a cluster": -1.05, "HSE06-D3(BJ)": -1.17, "rev-vdW-DF2": -0.76, "RPBE": -0.15, "ωB97M-V on a cluster": -0.95}, {"member": "SnCl₂(g) + H* → SnHCl₂*", "note": "In RPBE another of its products lies lower.", "r²SCAN+rVV10": -0.6, "HSE06-D3(BJ)": -0.81, "rev-vdW-DF2": -0.4, "RPBE": 0.43}], "agreement": {"margin": 0.03, "all methods but RPBE and ωB97M-V on a cluster and CCSD(T) on a cluster": {"on_each_member's_sign": {"agree": 3, "disagree": 0}, "on_each_pair's_order": {"agree": 3, "disagree": 0}}, "all methods": {"on_each_member's_sign": {"agree": 2, "disagree": 1}, "on_each_pair's_order": {"agree": 3, "disagree": 0}}, "HSE06-D3(BJ) against r²SCAN+rVV10": {"on_each_member's_sign": {"agree": 3, "disagree": 0}, "on_each_pair's_order": {"agree": 3, "disagree": 0}, "mean_difference": -0.13, "mean_absolute_difference_as_percent_of_the_mean_size": 13.3, "mean_absolute_difference_in_changes_between_members_as_percent_of_their_mean_size": 25.0}, "rev-vdW-DF2 against r²SCAN+rVV10": {"on_each_member's_sign": {"agree": 3, "disagree": 0}, "on_each_pair's_order": {"agree": 3, "disagree": 0}, "mean_difference": 0.233, "mean_absolute_difference_as_percent_of_the_mean_size": 23.8, "mean_absolute_difference_in_changes_between_members_as_percent_of_their_mean_size": 8.3}, "RPBE against r²SCAN+rVV10": {"on_each_member's_sign": {"agree": 2, "disagree": 1}, "on_each_pair's_order": {"agree": 3, "disagree": 0}, "mean_difference": 0.84, "mean_absolute_difference_as_percent_of_the_mean_size": 85.7, "mean_absolute_difference_in_changes_between_members_as_percent_of_their_mean_size": 56.9}, "ωB97M-V on a cluster against r²SCAN+rVV10": {"on_each_member's_sign": {"agree": 2, "disagree": 0}, "on_each_pair's_order": {"agree": 1, "disagree": 0}, "mean_difference": 0.15, "mean_absolute_difference_as_percent_of_the_mean_size": 12.8, "mean_absolute_difference_in_changes_between_members_as_percent_of_their_mean_size": 53.3}}}]}